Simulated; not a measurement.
{"formula": "Y6AlTe5", "space_group": "C2/m", "property": "relaxed structure and formation energy", "method": {"name": "r²SCAN+rVV10", "program": "dft"}, "notes": ["A learned potential took the relaxation's first steps, and DFT finished it. No distortion of lower symmetry was looked for, except any that an order of spins or orbitals brings, so the crystal may be unstable against one.", "The values with spin–orbit coupling rest on a further run, with no atom moved. All the others leave it out.", "The hull is built from a list of measured and predicted phases of these elements, in the same method. Most of those were relaxed by a learned potential and then loosely by DFT, which in a few left the potential's cell as it was.", "In our tests the cohesive energies of 22 transition metals missed by 0.4 eV per atom on average, and a compound carries its elements' errors in proportion.", "The states at the Fermi level are averaged over about 0.1 eV.", "A label such as Y1 counts that element's sites, in the structure's order.", "The formation energy is relative to hcp Y (ferromagnetic in r²SCAN+rVV10, unlike the real metal; the moments lower that metal by about 40 meV per Y atom), fcc Al and trigonal Te.", "Our list of phases has no other structure of this formula, so none was compared."], "values": {"formation_energy_eV_per_atom": -1.414, "energy_above_hull_meV_per_atom": 0, "cohesive_energy_eV_per_atom": 4.94, "band_gap_eV": 0.0, "states_at_fermi_level_per_eV_per_atom": 0.43, "unenhanced_sommerfeld_coefficient_mJ_per_K2_per_mol_of_atoms": 1.02, "density_g_per_cm3": 5.73, "volume_Å3_per_atom": 28.94, "magnetic_order": "none", "formation_energy_with_spin_orbit_eV_per_atom": -1.406, "band_gap_with_spin_orbit_eV": 0.0, "states_at_fermi_level_with_spin_orbit_per_eV_per_atom": 0.44, "dimensions_of_bonding": 3, "is_polar": false, "nearest_neighbours_Å": {"Y–Al": 2.88, "Y–Te": 3.08}, "neighbours": {"Y1": "1 Al at 2.89 Å and 5 Te (2 at 3.09, 2 at 3.12 and 1 at 3.25 Å)", "Y2": "1 Al at 2.88 Å and 5 Te (3 at 3.08, 1 at 3.09 and 1 at 3.19 Å)", "Al": "6 Y (4 at 2.88 and 2 at 2.89 Å) [octahedron]", "Te1": "6 Y (4 at 3.08 and 2 at 3.25 Å)", "Te2": "6 Y (2 at 3.08 and 4 at 3.09 Å)", "Te3": "6 Y (2 at 3.08, 2 at 3.12 and 2 at 3.19 Å)"}, "lowest_mixture_of_other_formulas": [{"formula": "YTe", "space_group": "P6_3/mmc", "share_of_atoms": 0.667, "formation_energy_eV_per_atom": -1.578, "structure_is_by_analogy": true}, {"formula": "Y2AlTe", "space_group": "Cmcm", "share_of_atoms": 0.333, "formation_energy_eV_per_atom": -1.073, "structure_is_from": "Alexandria"}], "energy_above_that_mixture_meV_per_atom": -4}, "structure": {"cell": {"a": 7.528, "b": 12.995, "c": 7.525, "beta": 109.33}, "sites": [["Y", "4i", 0.2311, 0, 0.7598], ["Y", "8j", 0.2342, 0.1567, 0.2351], ["Al", "2a", 0, 0, 0], ["Te", "2d", 0, 0.5, 0.5], ["Te", "4g", 0, 0.3352, 0], ["Te", "4h", 0, 0.1744, 0.5]], "relaxed_in": "r²SCAN+rVV10", "before_relaxation": {"source": "a calculated one from the Alexandria database", "space_group": "C2/m", "cell": {"a": 7.572, "b": 13.069, "c": 7.555, "beta": 109.37}, "sites": [["Y", "4i", 0.2305, 0, 0.7593], ["Y", "8j", 0.2339, 0.1565, 0.2351], ["Al", "2a", 0, 0, 0], ["Te", "2d", 0, 0.5, 0.5], ["Te", "4g", 0, 0.3353, 0], ["Te", "4h", 0, 0.1746, 0.5]]}}, "notes_on_the_results": {"notes": ["Through its 5 Te, each Y shares edges with 8 Y, and corners with 9 Y (Y–Te–Y 82 to 180°). That count leaves out Al.", "The YTe in the mixture lies 35 meV per atom below a measured form, which is in space group Fm-3m (COD 9008769).", "The relaxed crystal is itself among the listed phases, one from Alexandria.", "No lower state came from starting with parallel spins."], "on_the_method": {"known_error": "On compounds with a large volume per atom in our tests, it missed measured formation enthalpies by 0.06 eV per atom and volumes by 1.7% on average. Its competing phases and elements may have used any of our builds. Put on one zero, their energies agreed within 0.13 meV per atom in nine of ten, but about one magnetic run in fifty ended in another state."}}, "run_times": {"relaxation_and_ground_state": ["The learned potential PET-MAD, first guess at the structure, which DFT may not use (12 atoms): 12 s on 4 vCPUs (Intel Xeon).", "r²SCAN+rVV10 single point (12 atoms, 3×3×3 k-mesh, spin-polarised): 36 s on 4 vCPUs (AMD EPYC).", "r²SCAN+rVV10 single point, 4 runs (12 atoms): from 9 s (96 k-points, light settings) to 44 s (256 k-points) on 16 vCPUs, summing to 77 s.", "r²SCAN+rVV10 relaxation (12 atoms, 5×5×5 k-mesh, 5 steps): 15 s on 16 vCPUs (AMD EPYC).", "r²SCAN+rVV10 single point with band energies (12 atoms, 135 k-points, bands at 211 k-points): 19 s on 16 vCPUs (AMD EPYC).", "r²SCAN+rVV10 single point with density of states (12 atoms, 63 k-points, 504-point k-mesh for the density of states): 15 s on 16 vCPUs (AMD EPYC).", "r²SCAN+rVV10+SOC single point with density of states (12 atoms, 63 k-points, 504-point k-mesh for the density of states): 56 s on 16 vCPUs (AMD EPYC).", "Together these used 52 vCPU-minutes."]}}